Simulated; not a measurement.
{"formula": "GeSi2Se6", "space_group": "C2/c", "property": "electric field gradients and quadrupole couplings", "method": {"name": "r²SCAN+rVV10", "program": "dft", "known_error": "In our tests on 74 crystals, 83 quadrupole couplings of various elements lay typically 10% from the measured ones, and within 25% four times in five, though small ones can be far off."}, "notes": ["The gradients are for atoms at rest. Vzz is the tensor's principal value of largest size. A coupling is the size of eQVzz/h, for the isotope's tabulated quadrupole moment Q (Stone, IAEA, INDC(NDS)-0833, 2021). A site's number counts its element's sites in the structure's order.", "The remaining notes are on the crystal's structure and ground state.", "The gap in r²SCAN+rVV10 is typically 20 to 30% too narrow, by our tests."], "caution": "Some of these results are doubtful; see the notes after them.", "values": {"sites": {"Ge": {"Vzz_1e21_V_per_m2": -2.04, "asymmetry": 0.14, "Vzz_axis": "at 26° to its shortest bond (to Se)", "isotope": "73Ge", "quadrupole_coupling_size_MHz": 9.68, "highest_NQR_line_MHz": 1.61}, "Si": {"Vzz_1e21_V_per_m2": -1.19, "asymmetry": 0.85}, "Se1": {"Vzz_1e21_V_per_m2": -37.1, "asymmetry": 0.58}, "Se2": {"Vzz_1e21_V_per_m2": -40.2, "asymmetry": 0.66}, "Se3": {"Vzz_1e21_V_per_m2": -34.6, "asymmetry": 0.62}}}, "structure": {"cell": {"a": 13.067, "b": 13.271, "c": 6.034, "beta": 116.63}, "sites": [["Ge", "4e", 0, 0.2022, 0.25], ["Si", "8f", 0.2113, 0.4179, 0.3449], ["Se", "8f", 0.1038, 0.0911, 0.5918], ["Se", "8f", 0.1214, 0.2808, 0.1062], ["Se", "8f", 0.1524, 0.4294, 0.646]], "relaxed_in": "r²SCAN+rVV10", "starting_structure": "a calculated one from the Alexandria database"}, "ground_state": {"method": "r²SCAN+rVV10", "program": "dft", "energy_above_hull_meV_per_atom": 54, "magnetic_order": "none"}, "notes_on_the_results": {"notes": ["By Löwdin's projections, Ge's p orbital along the axis of Vzz holds 0.74 electrons, and the two across it 0.75 each on average. These counts move charge from anions to cations, so they compare only between sites with like neighbours, and to about 0.03 electron. In our tests an imbalance of under 0.2 electron followed the gradient poorly.", "Where the asymmetry is near 1, Vzz's sign and axis say little."]}, "run_times": {"this_property": ["r²SCAN+rVV10 single point with electric field gradients (18 atoms, 90 k-points): 17 s on 16 vCPUs (AMD EPYC).", "r²SCAN+rVV10 single point (18 atoms, 90 k-points): 21 s on 16 vCPUs (AMD EPYC).", "Together these used 10 vCPU-minutes."]}}